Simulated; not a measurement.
{"formula": "Rb2MgTiS4", "space_group": "I-4", "property": "orbital make-up of the electronic states", "method": {"name": "r²SCAN+rVV10, with Löwdin's projections of the states", "program": "our DFT code", "known_error": "In our tests on 61 crystals, our DFT code and VASP agreed within 0.05 eV on a centre and 1 point on a share nine times in ten, but another choice of orbitals often changes a share by 10 to 60% of itself, and typically moves a centre by 0.1 eV, or by 0.3 for an early metal's d and 0.7 for a metal's p."}, "notes": ["Our DFT code projects the states on free atoms' orbitals, made orthogonal by Löwdin's method, and our own script averages over energy, so counts and shares are approximate.", "A shell's centre is the mean energy of the middle 80% of its filled states, over all its element's atoms, and its marks are the means around their 10% and 90% points. Its count includes its share of the bonds, so a formally empty shell has one too.", "Energies are from the valence-band top, and states are counted down to −17 eV. A shell may have gaps between its marks, so its centre is a mean and needn't be a level. Weight in a distant band can pull a mark far out, and the centre too.", "The shares of the highest filled and the lowest empty state are means over any states that are degenerate with them. Those within 0.3 eV can differ, since a flatter band nearby can outweigh that state.", "The rest of the states lies in shells that aren't named, such as most elements' outer s, or in no orbital, as between the atoms. Most metals' empty p shells aren't projected on, so their neighbours' counts and shares take in part of that weight.", "These states are calculated without spin–orbit coupling, which would split Rb 4p.", "The remaining notes are on the crystal's structure and ground state.", "The gap in r²SCAN+rVV10 is typically 20 to 30% too narrow, by our tests."], "structure": {"cell": {"a": 7.206, "c": 8.772}, "sites": [["Rb", "2a", 0, 0, 0], ["Rb", "2c", 0, 0.5, 0.25], ["Mg", "2b", 0, 0, 0.5], ["Ti", "2d", 0, 0.5, 0.75], ["S", "8g", 0.1425, 0.2711, 0.617]], "relaxed_in": "r²SCAN+rVV10", "starting_structure": "a calculated one from the Alexandria database"}, "values": {"filled_shells": {"Rb 4p": {"electrons_per_atom": 6.0, "centre_eV": -9.68, "lower_mark_eV": -10.0, "upper_mark_eV": -9.5}, "Ti 3d": {"electrons_per_atom": 2.6, "centre_eV": null, "lower_mark_eV": null, "upper_mark_eV": -0.8}, "S 3p": {"electrons_per_atom": 5.1, "centre_eV": -1.14, "lower_mark_eV": -2.4, "upper_mark_eV": -0.1}}, "shares_within_0.3_eV_of_the_valence_band_top_percent": {"S 3p": 95, "Ti 3d": 2, "the rest": 3}, "shares_within_0.3_eV_of_the_conduction_band_bottom_percent": {"Ti 3d": 75, "S 3p": 12, "the rest": 13}, "shares_of_the_highest_filled_state_percent": {"S 3p": 97, "Ti 3d": 1, "the rest": 3}, "shares_of_the_lowest_empty_state_percent": {"Ti 3d": 79, "S 3p": 5, "the rest": 16}}, "ground_state": {"method": "r²SCAN+rVV10", "program": "our DFT code", "energy_above_hull_meV_per_atom": 79, "magnetic_order": "none"}, "notes_on_the_results": {"notes": ["Part of Ti 3d lies far down, among the s bands, which pull its lower mark down to −5.7 eV, and can pull its centre too, which comes out at −1.50 eV, so neither is given as a value.", "The highest energy at which Rb 4p holds most of the states is −9.48 eV, and the next band begins 6.40 eV above that."]}, "run_times": {"this_property": ["Our DFT code, r²SCAN+rVV10 single point with density of states (8 atoms, 5×5×5 k-mesh, 11×11×11 k-mesh for the density of states): 42 s on 16 vCPUs (Intel Xeon)."]}}